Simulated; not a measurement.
{"formula": "SrSi0.875Ge0.125O3", "space_group": "C2/c", "property": "random alloy", "of": {"alloy": "SrSi1-xGexO3", "x": 0.125}, "method": {"name": "r²SCAN on a special quasirandom cell of 120 atoms, at 0 K and without the entropy of mixing; the gap is HSE06's without spin–orbit coupling, self-consistent on one k-point, plus what a dense mesh adds in the end members, and with degenerate band edges averaged", "program": "The DFT code, and icet 4.0 for the arrangement"}, "notes": ["In our tests two codes' mixing energies differed by up to 1.3 meV per atom, which here would be 0.06 eV in the interaction parameter.", "The cell holds only 3 Ge atoms, so it is a rough stand-in for a random alloy, above all for the bowing.", "The distances are means over each shared site's 4 nearest atoms.", "Ge could take 2 kinds of site, and which it prefers wasn't sought.", "Coordinates of k are in the reciprocal axes of the conventional cell."], "structure": {"cell": {"a": 12.373, "b": 7.168, "c": 10.937, "beta": 111.57}, "sites": [["Sr", "4c", 0.25, 0.25, 0], ["Sr", "8f", 0.0867, 0.2409, 0.4991], [{"Si": 0.875, "Ge": 0.125}, "4e", 0, 0.833, 0.25], [{"Si": 0.875, "Ge": 0.125}, "8f", 0.1246, 0.4572, 0.2463], ["O", "4e", 0, 0.3665, 0.25], ["O", "8f", 0.0476, 0.0649, 0.8905], ["O", "8f", 0.1078, 0.3094, 0.7482], ["O", "8f", 0.1268, 0.4078, 0.1037], ["O", "8f", 0.223, 0.4056, 0.3858]], "relaxed_in": "r²SCAN", "starting_structure": "one between the relaxed SrSiO3 and SrGeO3, both begun in the structure of SrSiO3, which is a measured one from the Crystallography Open Database"}, "values": {"band_gap_eV": 6.15, "band_gap_with_spin_orbit_eV": 6.15, "gap_type": "indirect", "valence_top_at": "near k = (0.09, 0, 0.31)", "conduction_bottom_at": "Γ", "least_direct_gap_eV": 6.28, "bowing_at_this_x_eV": 1.16, "end_members_gaps_in_this_structure_eV": {"SrSiO3": 6.42, "SrGeO3": 5.29}, "mixing_energy_meV_per_atom": 1.3, "interaction_parameter_eV_per_shared_site": 0.06, "formation_energy_eV_per_atom": -3.175, "density_g_per_cm3": 3.74, "volume_Å3_per_atom": 15.03, "volume_above_vegards_law_percent": 0.0, "mean_nearest_neighbour_distances_Å": {"Si–O": 1.63, "Ge–O": 1.75}}, "ground_state": {"method": "r²SCAN", "program": "dft", "energy_above_hull_meV_per_atom": 1}, "notes_on_the_results": {"notes": ["The structure is the supercell's average, in SrSiO3's symmetry, and the atoms lie up to 0.14 Å from its sites. A learned potential took the relaxation's first steps, and DFT finished it.", "The formation energy is relative to fcc Sr (ferromagnetic in r²SCAN, unlike the real metal; the moments lower that metal by about 8 meV per Sr atom), diamond Ge, diamond Si and O₂ molecules."], "on_the_method": {"known_error": "In our tests on 19 crystals other than halides to which it gave over 6 eV, HSE06 missed the measured gap, mostly an edge of absorption, by 0.65 eV on average, and was usually too narrow."}}, "run_times": {"this_property": ["r²SCAN single point, 2 runs (30 atoms): 17 s (24 k-points, spin-polarised) and 32 s (96 k-points) on 4 vCPUs (Intel Xeon).", "r²SCAN relaxation (30 atoms, 24 k-points, 5 steps): 20 s on 4 vCPUs (Intel Xeon 6975P-C).", "r²SCAN single point with band energies, 3 runs (30 atoms, 24 k-points): from 9 s (bands at 11 k-points) to 36 s (bands at 52 k-points) on 4 vCPUs, summing to 58 s.", "The learned potential PET-MAD, first guess at the structure, which DFT may not use (30 atoms): 10 s on 4 vCPUs (Intel Xeon).", "r²SCAN single point, 2 runs (30 atoms): 6 s (24 k-points, spin-polarised) and 13 s (75 k-points) on 16 vCPUs.", "r²SCAN single point, 2 runs (30 atoms, 32 k-points): 23 to 29 s each on 4 vCPUs (Intel Xeon).", "r²SCAN relaxation, 2 runs (4 steps): 12 s (30 atoms, 24 k-points) and 39 s (120 atoms, 2×2×2 k-mesh) on 16 vCPUs.", "r²SCAN single point with band energies, 4 runs: from 5 s (30 atoms, 24 k-points, bands at 11 k-points) to 37 s (30 atoms, 24 k-points, bands at 55 k-points) on 16 vCPUs, summing to 85 s.", "r²SCAN single point with band energies, 2 runs (30 atoms, 4 k-points, bands at 2 k-points): 10 to 13 s each on 4 vCPUs (Intel Xeon).", "The learned potential PET-MAD, relaxations of the shaken end members, with the choice of their supercell (120 atoms): 78 s on 4 vCPUs (Intel Xeon).", "HSE06 single point with band energies, 4 runs (30 atoms, bands at 2 k-points): from 22 s to 48 s (both of those: 4 k-points) on 16 vCPUs, summing to 2.1 min.", "icet and the learned potential PET-MAD, search for a special quasirandom structure, and its relaxation to start DFT from (120 atoms): 53 s on 4 vCPUs (Intel Xeon).", "r²SCAN+SOC single point with band energies, 2 runs (30 atoms, 4 k-points, bands at 2 k-points): 7 to 12 s each on 16 vCPUs.", "HSE06 single point with unfolded bands (120 atoms, 1 k-point, bands at 2 k-points): 24 min on 16 vCPUs (Intel Xeon).", "Together these used 8.0 vCPU-hours.", "Its runs, timed or not, include those on its pure end members."]}}